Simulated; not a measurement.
{"conductor": "ZrSi2 (C49)", "space_group": "Cmcm (63)", "shape": "a free-standing (110) film with both faces ending in Si that, as cut, lies 0.37 Å above the next layer, of Si", "atoms_in_the_bare_cut's_repeat": "Zr10Si22", "nominal_thickness_nm_at_r²SCAN's_lattice": 1.91, "series": ["The (110) films of ZrSi2 (C49) with both faces ending in Si that, as cut, lies 0.37 Å above the next layer, of Si", "Conductors' bare films of about 1.8 nm in thickness"], "about": "The ballistic conductance counts the channels that are open along the current, with the atoms at rest. It's the most that this perfect periodic structure could pass, with ideal contacts, and isn't a resistivity: a real line conducts far less once it's longer than a mean free path, and roughness can scatter its surface's states most.", "method": "Plane-wave PAW DFT in VASP, in r²SCAN, PBEsol, RPBE and PBEsol+SOC, at 450 eV, with the datasets Si and Zr_sv, about 15 Å of vacuum and no dipole correction. The structure is r²SCAN's, and in PBEsol and RPBE it's scaled evenly to that method's own bulk volume, without being relaxed again. PBEsol+SOC adds spin–orbit coupling to PBEsol's converged potential, without further self-consistency. The self-consistent run, which gives the work function, has a Gaussian smearing of 0.06 eV, and k-points that span 60 Å or more. In its fixed potential we took the bands and their slopes at 78 k-points in r²SCAN. Our own script then continued each level linearly across its cell of that mesh, found the chemical potential at 300 K, and averaged the number of open channels over the electrons' energies. The bulk's values are calculated likewise, along the same direction. The nominal thickness is that of a layer that holds the conductor's atoms at the bulk's mean volume for an atom. The excess energy is at 0 K, over as much of the bulk crystal as its atoms make, with the rest as diamond Si. That is a lower bound, as the conductor may form a richer compound before it can stand beside that element. 1 fΩ m² is 10⁻¹⁵ Ω m², and one quantum is 77.5 µS.", "structure_found_by": "It's a flat cut through the crystal. It keeps r²SCAN's bulk lattice along its plane, in the shortest repeat. PBEsol relaxed all its atoms, both as cut and from a shaken start with no symmetry. The shaken one ended no lower, to within 9 meV, so r²SCAN then relaxed the other. Longer repeats and other packings weren't searched, so it needn't be the lowest form, and a real film might reconstruct or break up. r²SCAN's relaxation has 0.1 eV of smearing, and k-points that span 40 Å or more. With those it also tried a start with parallel moments and one with mixed signs. No moment of 0.1 μB stayed that lowers the cell by 3 meV, so the final runs start with no spin.", "tests": "Our sums gave free electrons' exact conductance within 1% in one, two and three dimensions, but they can miscount at a node or a small gap, usually upwards, unless the mesh there is very fine. Several metals' bulk conductances are within about 1% of those that a second code, our DFT code, gave by another method, and CoSi's and CuAl2's within 3%. A finer mesh moved most tested bulks' by at most about 1%. In seven films, of Cu, Ru, Mo, NiAl, MoP, CoSi and NbAs, a cutoff of 600 eV, 5 Å more vacuum, denser k-points or a finer mesh for the bands moved r²SCAN's conductance by at most 1.1%, its excess energy by 0.4% and its work function by 0.03 eV (0.7%). ", "lab_check": "The conductance hasn't been checked against measurements. The work functions missed our check, on 24 clean faces of ten elements, in films of 1.5 nm or more, against Derry, Kern and Worth's recommended values (as arXiv:1902.07811 quotes them). On average r²SCAN's were 0.28 eV (5.9%) off, PBEsol's 0.20 eV (4.2%) and RPBE's 0.41 eV (8.7%), mostly too low, where our mark was 5%. Their changes between faces were 38 to 43% off, against a mark of 35%, though about 89% had the right sign.", "results": {"r²SCAN": {"ballistic_conductance_along": {"[001]": {"in_quanta_of_2e2_over_h_per_nm_of_width": 5.64, "per_area_of_the_cross_section_per_fOhm_m2": 0.229, "the_bulk's_per_fOhm_m2": 0.374, "over_the_bulk's": 0.611, "quanta_with_the_chemical_potential_shifted_by_eV": {"-0.2": 5.44, "-0.1": 5.91, "+0.1": 5.3, "+0.2": 5.49}, "conductivity_over_the_bulk's_if_all_states_had_one_lifetime": 0.328}, "[1-10]": {"in_quanta_of_2e2_over_h_per_nm_of_width": 3.72, "per_area_of_the_cross_section_per_fOhm_m2": 0.151, "the_bulk's_per_fOhm_m2": 0.226, "over_the_bulk's": 0.667, "quanta_with_the_chemical_potential_shifted_by_eV": {"-0.2": 3.38, "-0.1": 3.94, "+0.1": 3.23, "+0.2": 3.48}, "conductivity_over_the_bulk's_if_all_states_had_one_lifetime": 0.375}}, "density_of_states_at_the_chemical_potential_per_eV_and_atom_of_the_conductor": 0.227, "the_bulk's_density_of_states": 0.206, "work_function_eV": 4.99, "excess_energy_eV_per_atom": 0.186, "excess_energy_per_nominal_surface_J_m2": 1.7}, "PBEsol": {"lengths_scaled_by": 0.9918, "ballistic_conductance_along": {"[001]": {"in_quanta_of_2e2_over_h_per_nm_of_width": 5.61, "per_area_of_the_cross_section_per_fOhm_m2": 0.23, "the_bulk's_per_fOhm_m2": 0.377, "over_the_bulk's": 0.608, "quanta_with_the_chemical_potential_shifted_by_eV": {"-0.2": 5.25, "-0.1": 5.5, "+0.1": 5.75, "+0.2": 6.07}, "conductivity_over_the_bulk's_if_all_states_had_one_lifetime": 0.324}, "[1-10]": {"in_quanta_of_2e2_over_h_per_nm_of_width": 4.16, "per_area_of_the_cross_section_per_fOhm_m2": 0.17, "the_bulk's_per_fOhm_m2": 0.242, "over_the_bulk's": 0.703, "quanta_with_the_chemical_potential_shifted_by_eV": {"-0.2": 3.35, "-0.1": 4.16, "+0.1": 3.75, "+0.2": 4.11}, "conductivity_over_the_bulk's_if_all_states_had_one_lifetime": 0.375}}, "density_of_states_at_the_chemical_potential_per_eV_and_atom_of_the_conductor": 0.255, "the_bulk's_density_of_states": 0.217, "work_function_eV": 4.93, "excess_energy_eV_per_atom": 0.191, "excess_energy_per_nominal_surface_J_m2": 1.77}, "RPBE": {"lengths_scaled_by": 1.0066, "ballistic_conductance_along": {"[001]": {"in_quanta_of_2e2_over_h_per_nm_of_width": 5.59, "per_area_of_the_cross_section_per_fOhm_m2": 0.226, "the_bulk's_per_fOhm_m2": 0.381, "over_the_bulk's": 0.592, "quanta_with_the_chemical_potential_shifted_by_eV": {"-0.2": 5.36, "-0.1": 5.86, "+0.1": 5.44, "+0.2": 5.7}, "conductivity_over_the_bulk's_if_all_states_had_one_lifetime": 0.316}, "[1-10]": {"in_quanta_of_2e2_over_h_per_nm_of_width": 3.88, "per_area_of_the_cross_section_per_fOhm_m2": 0.156, "the_bulk's_per_fOhm_m2": 0.232, "over_the_bulk's": 0.674, "quanta_with_the_chemical_potential_shifted_by_eV": {"-0.2": 3.25, "-0.1": 4.05, "+0.1": 3.31, "+0.2": 3.74}, "conductivity_over_the_bulk's_if_all_states_had_one_lifetime": 0.381}}, "density_of_states_at_the_chemical_potential_per_eV_and_atom_of_the_conductor": 0.254, "the_bulk's_density_of_states": 0.232, "work_function_eV": 4.82, "excess_energy_eV_per_atom": 0.159, "excess_energy_per_nominal_surface_J_m2": 1.43}, "PBEsol+SOC": {"lengths_scaled_by": 0.9918, "ballistic_conductance_along": {"[001]": {"in_quanta_of_2e2_over_h_per_nm_of_width": 5.6, "per_area_of_the_cross_section_per_fOhm_m2": 0.229, "the_bulk's_per_fOhm_m2": 0.377, "over_the_bulk's": 0.608, "quanta_with_the_chemical_potential_shifted_by_eV": {"-0.2": 5.18, "-0.1": 5.49, "+0.1": 5.73, "+0.2": 6.05}, "conductivity_over_the_bulk's_if_all_states_had_one_lifetime": 0.323}, "[1-10]": {"in_quanta_of_2e2_over_h_per_nm_of_width": 4.05, "per_area_of_the_cross_section_per_fOhm_m2": 0.166, "the_bulk's_per_fOhm_m2": 0.241, "over_the_bulk's": 0.687, "quanta_with_the_chemical_potential_shifted_by_eV": {"-0.2": 3.28, "-0.1": 4.04, "+0.1": 3.67, "+0.2": 4.07}, "conductivity_over_the_bulk's_if_all_states_had_one_lifetime": 0.365}}, "density_of_states_at_the_chemical_potential_per_eV_and_atom_of_the_conductor": 0.254, "the_bulk's_density_of_states": 0.218}}, "agreement_on_the_conductance_per_area": {"[001]": {"range_across_methods_as_percent_of_their_mean": 2, "it_is": "below the bulk's in every method"}, "[1-10]": {"range_across_methods_as_percent_of_their_mean": 12, "it_is": "below the bulk's in every method"}}, "inside_the_film": {"about": "In r²SCAN. The shares of the conductance along [001] weigh each state by its projections on the atoms' spheres, which favour d orbitals.", "layers": 32, "spacings_of_the_top_layers_in_the_bulk_and_here_A": [[0.37, 0.313], [0.709, 1.012], [0.517, 0.329]], "percent_of_the_conductance_by_layer_from_the_top": [["Si", 5.0], ["Si", 3.0], ["Si", 3.6], ["Zr", 6.9], ["Zr", 7.4], ["Si", 1.4], ["Si", 1.3], ["Si", 1.0], ["Si", 1.7], ["Zr", 4.6], ["Zr", 4.4], ["Si", 0.9], ["Si", 1.0], ["Si", 1.1], ["Si", 1.0], ["Zr", 5.5], ["Zr", 5.5], ["Si", 1.0], ["Si", 1.1], ["Si", 1.0], ["Si", 0.9], ["Zr", 4.4], ["Zr", 4.6], ["Si", 1.7], ["Si", 1.0], ["Si", 1.3], ["Si", 1.4], ["Zr", 7.4], ["Zr", 6.9], ["Si", 3.6], ["Si", 3.0], ["Si", 5.0]]}, "structure_in_r²SCAN": {"repeat_A": [[3.664, 0.0, 0.0], [0.0, 7.6568, 0.0]], "currents'_directions": {"[001]": [1.0, 0.0, 0.0], "[1-10]": [0.0, 1.0, 0.0]}, "atoms_A": [["Si", 4.58, 4.193, 7.424], ["Si", 2.748, 2.837, 7.738], ["Si", 4.58, 0.102, 8.749], ["Zr", 2.748, 5.626, 9.078], ["Zr", 4.58, 2.592, 9.887], ["Si", 2.748, 0.476, 10.345], ["Si", 4.58, 5.358, 11.045], ["Si", 2.748, 3.866, 11.424], ["Si", 4.58, 0.948, 12.199], ["Zr", 2.748, 6.517, 12.71], ["Zr", 4.58, 3.475, 13.433], ["Si", 2.748, 1.383, 13.955], ["Si", 4.58, 6.178, 14.676], ["Si", 2.748, 4.693, 15.04], ["Si", 4.58, 1.838, 15.755], ["Zr", 2.748, -0.249, 16.276], ["Zr", 4.58, 4.351, 17.024], ["Si", 2.748, 2.265, 17.545], ["Si", 4.58, 7.066, 18.26], ["Si", 2.748, 5.581, 18.624], ["Si", 4.58, 2.719, 19.345], ["Zr", 2.748, 0.627, 19.867], ["Zr", 4.58, 5.242, 20.59], ["Si", 2.748, 3.154, 21.101], ["Si", 4.58, 0.236, 21.876], ["Si", 2.748, 6.401, 22.255], ["Si", 4.58, 3.627, 22.955], ["Zr", 2.748, 1.51, 23.413], ["Zr", 4.58, 6.133, 24.222], ["Si", 2.748, 4.0, 24.551], ["Si", 4.58, 1.265, 25.562], ["Si", 2.748, -0.091, 25.876]]}, "run_times": ["r²SCAN relaxation of a bulk crystal, in VASP, 4 runs (2 to 6 atoms): 14 to 250 s each on 16 vCPUs (AMD EPYC, Intel Xeon).", "r²SCAN bands of a bulk crystal, in VASP (6 atoms): 4,991 s on 32 vCPUs (AMD EPYC).", "PBEsol relaxation of a bulk crystal, in VASP, 4 runs (2 to 6 atoms): 5 to 274 s each on 16 vCPUs (AMD EPYC, Intel Xeon).", "PBEsol bands of a bulk crystal, in VASP (6 atoms): 1,603 s on 32 vCPUs (Intel Xeon).", "RPBE relaxation of a bulk crystal, in VASP, 4 runs (2 to 6 atoms): 10 to 218 s each on 16 vCPUs (AMD EPYC, Intel Xeon).", "RPBE bands of a bulk crystal, in VASP (6 atoms): 1,637 s on 32 vCPUs (AMD EPYC).", "PBEsol bands with spin–orbit coupling of a bulk crystal, in VASP (6 atoms): 8,973 s on 32 vCPUs (Intel Xeon).", "PBEsol relaxation of a film, in VASP, 2 runs (32 atoms): 1,221 to 2,747 s each on 32 vCPUs (AMD EPYC).", "r²SCAN relaxation of a film, in VASP (32 atoms): 2,763 s on 32 vCPUs (AMD EPYC).", "r²SCAN single point of a film, in VASP, 2 runs (32 atoms): 1,045 to 2,299 s each on 32 vCPUs (AMD EPYC).", "r²SCAN bands of a film, in VASP (32 atoms): 3,627 s on 32 vCPUs (AMD EPYC).", "r²SCAN single point of a bulk crystal, in VASP, 2 runs (2 to 6 atoms): 27 to 515 s each on 16 vCPUs (AMD EPYC).", "PBEsol bands of a film, in VASP (32 atoms): 1,646 s on 32 vCPUs (AMD EPYC).", "PBEsol single point of a bulk crystal, in VASP, 2 runs (2 to 6 atoms): 9 to 234 s each on 16 vCPUs (AMD EPYC, Intel Xeon).", "RPBE bands of a film, in VASP (32 atoms): 1,656 s on 32 vCPUs (AMD EPYC).", "RPBE single point of a bulk crystal, in VASP, 2 runs (2 to 6 atoms): 9 to 238 s each on 16 vCPUs (AMD EPYC, Intel Xeon).", "PBEsol bands with spin–orbit coupling of a film, in VASP (32 atoms): 5,846 s on 32 vCPUs (AMD EPYC)."]}